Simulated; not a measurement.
{"material": "amorphous Hf₅₆Lu₄₄ oxide", "family": "amorphous high-κ oxides", "design": {"base": "Hf", "second": "Lu", "second_percent": 44, "third": null, "third_percent": 0, "fourth": null, "fourth_percent": 0, "nitrogen": 0}, "nominal_atomic_percent": {"Hf": 20.14, "Lu": 15.83, "O": 64.03}, "method": "One cell of this glass, which learned potentials quenched from the melt and DFT then relaxed. One cell's values scatter about the glass's. Springs kept the hot anions from pairing. So fast a quench leaves more disorder than a real glass has, and the composition may really crystallise or unmix. VASP then calculated the cells in r²SCAN+rVV10 at one k-point, without spin. A cell counts as relaxed if no force is over 0.15 eV/Å. A learned potential proposes how the ions follow a strain or a field, and directions in which it slides are pinned. That can leave one cell's modulus a fifth too high. The moduli are Voigt's averages, an upper bound. Neighbours are counted within 1.32 times the cation's usual distance to its three nearest anions, and their means are over the cations. The mean bond length averages each kind of bond's median. The formation energy is from the elements' crystals and molecules, whose runs had their own cutoff and k-meshes, with no correction. The electrons' responses are plain r²SCAN's. The spectrum is of independent electrons on a finer mesh, with the empty bands raised by HSE06's shift. Tauc's line is fitted where α is 30,000 to 200,000 per cm, and no gap is given where it ends well below the cells' lowest transitions. The index is at 633 nm, from ε∞ in a finite field, with that spectrum's dispersion.", "check_against_measurements": {"summary": "Against measurements on dense films and bulk glasses of oxides and oxynitrides, this method's mean error, and its root-mean-square error in a change, were: density 1% low and 5% (45 cases); Young's modulus 18% low and 21% (29 cases); index 1% high and 3% (34 cases); dielectric constant κ 3% low and 37% (76 cases); Tauc gap 13% low and 23% (31 cases, and 1 with no value). Over amorphous materials of all sorts, they were 1% high and 2% for 50 bond lengths, and 1% high and 13% for 53 coordination numbers. No formation energy or thermal conductivity was compared.", "properties": {"density": {"bar": "met", "least_change_taken_as_resolved": "12%"}, "Young's modulus": {"bar": "missed, with an error in a change of 21% (23% among films), against a bar of 11% and 64% for predicting no change", "least_change_taken_as_resolved": "26%"}, "refractive index": {"bar": "missed, with an error in a change of 4.1% among films, against a bar of 3.5% and 19% for predicting no change", "least_change_taken_as_resolved": "7%"}, "dielectric constant κ": {"bar": "missed, with an error in a change of 37% (45% among films), against a bar of 15% and 90% for predicting no change", "least_change_taken_as_resolved": "57%"}, "Tauc gap": {"bar": "missed, with an error in a change of 23%, against a bar of 9% and 39% for predicting no change", "least_change_taken_as_resolved": "26%"}, "mean bond length": {"bar": "missed, with an error in a change of 2.7% among films, against a bar of 2% and 22% for predicting no change", "least_change_taken_as_resolved": "4%"}, "mean coordination number": {"bar": "missed, with an error in a change of 13% (15% among films), against a bar of 10% and 69% for predicting no change", "least_change_taken_as_resolved": "17%"}}}, "atoms_in_the_cell": {"Hf": 20, "Lu": 16, "O": 64}, "density_g_per_cm3": 9.85, "youngs_modulus_gpa": 176.784, "mean_coordination": 6.528, "mean_bond_length_angstrom": 2.179, "formation_energy_ev_per_atom": -3.788, "static_dielectric_constant": 16.861, "refractive_index": 2.079, "tauc_gap_ev": 5.223, "bulk_modulus_gpa": 139.652, "shear_modulus_gpa": 68.573, "electronic_dielectric_constant": 4.202, "hse06_gap_between_levels_at_gamma_ev": 5.379, "failures": [], "structure_from_the_learned_potential": {"cubic_cell_side_angstrom": 10.821, "positions_angstrom": {"Hf": [[1.964, 1.547, 6.201], [9.488, 4.554, 9.428], [1.309, 2.723, 10.379], [7.196, 2.589, 10.57], [3.995, 0.599, 3.917], [1.59, 10.503, 9.326], [5.934, 8.871, 2.806], [3.926, 4.139, 5.43], [6.122, 8.285, 5.803], [9.066, 9.482, 5.458], [9.515, 1.19, 7.901], [1.682, 3.406, 2.773], [4.013, 10.641, 0.793], [3.45, 5.238, 10.567], [6.408, 9.945, 8.479], [4.308, 1.918, 9.184], [9.309, 8.043, 2.505], [9.223, 4.182, 1.969], [8.797, 5.87, 6.653], [1.566, 5.212, 7.512]], "Lu": [[5.229, 3.175, 2.278], [3.995, 6.367, 2.696], [0.123, 8.202, 7.709], [7.005, 6.686, 0.118], [0.038, 0.686, 2.797], [1.897, 8.674, 2.007], [7.629, 0.959, 2.636], [3.695, 8.131, 9.243], [8.847, 9.715, 10.693], [0.789, 6.379, 4.273], [9.914, 3.118, 5.115], [5.729, 5.163, 7.914], [2.973, 8.606, 5.784], [0.383, 6.865, 10.788], [6.329, 1.804, 6.071], [6.909, 5.889, 4.017]], "O": [[1.466, 7.034, 6.375], [6.739, 6.435, 6.275], [0.11, 2.009, 6.736], [8.749, 2.678, 9.179], [9.126, 10.771, 3.953], [0.533, 3.84, 8.857], [2.186, 9.119, 7.922], [9.08, 7.496, 0.448], [7.059, 8.551, 9.791], [6.207, 6.982, 2.056], [0.017, 9.043, 9.661], [5.094, 7.333, 4.338], [7.584, 8.235, 4.241], [4.75, 10.084, 9.773], [10.657, 5.04, 6.212], [10.809, 4.47, 3.321], [4.909, 8.58, 7.396], [3.717, 5.539, 6.884], [2.255, 3.983, 0.893], [7.911, 5.241, 8.297], [5.648, 3.731, 6.385], [3.903, 1.98, 5.491], [3.428, 2.341, 2.9], [2.649, 1.034, 8.032], [8.593, 5.94, 2.63], [9.078, 7.801, 6.712], [8.087, 0.922, 0.518], [10.48, 4.763, 0.391], [1.029, 2.026, 4.219], [8.337, 4.686, 5.087], [7.216, 9.868, 6.476], [9.267, 2.389, 3.113], [2.698, 1.15, 10.536], [10.393, 6.259, 8.625], [5.04, 9.759, 4.643], [2.597, 10.721, 2.419], [6.004, 1.694, 3.964], [7.712, 9.386, 1.892], [5.182, 4.666, 3.805], [0.514, 2.239, 1.404], [5.799, 3.377, 9.215], [0.158, 1.087, 9.514], [2.471, 9.352, 10.736], [7.977, 4.602, 0.048], [10.526, 9.639, 1.726], [2.586, 4.964, 3.851], [2.187, 6.372, 9.198], [4.232, 8.682, 1.718], [5.607, 0.958, 7.93], [8.204, 10.746, 8.845], [10.252, 8.18, 4.369], [3.094, 3.589, 9.315], [2.605, 6.706, 0.91], [0.31, 7.111, 2.145], [7.286, 3.078, 1.769], [4.804, 4.914, 1.146], [5.015, 6.381, 9.658], [5.216, 1.703, 0.219], [10.275, 10.204, 6.91], [8.407, 1.908, 6.362], [2.447, 7.752, 3.851], [2.491, 10.604, 5.222], [5.406, 0.035, 2.26], [2.163, 3.617, 6.365]]}}, "structure_relaxed_by_dft": {"cubic_cell_side_angstrom": 10.762, "positions_angstrom": {"Hf": [[1.93, 1.451, 6.167], [9.443, 4.521, 9.352], [1.267, 2.749, 10.334], [7.114, 2.599, 10.477], [3.991, 0.595, 3.934], [1.556, 10.443, 9.295], [5.907, 8.867, 2.817], [3.939, 3.921, 5.259], [6.158, 8.274, 5.789], [9.06, 9.483, 5.437], [9.468, 1.177, 7.885], [1.668, 3.408, 2.799], [3.967, 10.607, 0.796], [3.454, 5.201, 10.471], [6.369, 9.891, 8.462], [4.233, 1.893, 9.132], [9.2, 7.961, 2.5], [9.19, 4.128, 1.937], [8.764, 5.849, 6.646], [1.646, 5.103, 7.411]], "Lu": [[5.096, 3.202, 2.127], [3.965, 6.399, 2.68], [0.156, 8.134, 7.656], [6.87, 6.562, 0.135], [10.758, 0.705, 2.765], [1.824, 8.679, 2.02], [7.535, 0.968, 2.601], [3.685, 8.103, 9.226], [8.787, 9.627, 10.65], [0.762, 6.334, 4.26], [9.869, 3.092, 5.113], [5.665, 5.111, 7.768], [3.022, 8.485, 5.75], [0.38, 6.832, 10.711], [6.318, 1.681, 6.026], [6.868, 5.838, 4.026]], "O": [[1.499, 6.961, 6.331], [6.723, 6.4, 6.239], [0.127, 2.006, 6.754], [8.669, 2.652, 9.116], [9.04, 10.755, 3.934], [0.518, 3.811, 8.757], [2.203, 9.061, 7.889], [8.985, 7.427, 0.453], [6.906, 8.512, 9.826], [6.208, 6.992, 2.113], [0.028, 8.964, 9.627], [5.02, 7.379, 4.377], [7.572, 8.193, 4.219], [4.676, 10.11, 9.704], [10.628, 5.004, 6.179], [10.743, 4.441, 3.311], [4.945, 8.545, 7.39], [3.695, 5.39, 6.739], [2.513, 3.792, 0.962], [7.838, 5.164, 8.25], [5.68, 3.666, 6.234], [3.96, 1.792, 5.653], [3.445, 2.533, 3.307], [2.621, 1.001, 8.011], [8.564, 5.883, 2.632], [9.01, 7.795, 6.658], [7.95, 0.914, 0.453], [10.54, 4.662, 0.355], [0.996, 1.978, 4.204], [8.321, 4.665, 5.082], [7.198, 9.9, 6.434], [9.188, 2.385, 3.078], [2.636, 1.154, 10.491], [10.257, 6.239, 8.563], [5.122, 9.789, 4.653], [2.57, 0.029, 2.399], [5.942, 1.74, 3.915], [7.673, 9.388, 1.918], [5.127, 4.691, 3.7], [0.46, 2.315, 1.411], [5.686, 3.409, 9.19], [0.145, 1.107, 9.507], [2.438, 9.302, 10.712], [8.003, 4.567, 0.069], [10.45, 9.593, 1.691], [2.539, 4.999, 3.803], [2.175, 6.314, 9.106], [4.192, 8.648, 1.728], [5.687, 1.013, 8.01], [8.234, 10.574, 8.762], [10.217, 8.192, 4.323], [3.007, 3.584, 9.204], [2.576, 6.639, 0.87], [0.29, 7.068, 2.126], [7.188, 3.082, 1.739], [4.941, 5.026, 1.022], [4.969, 6.335, 9.52], [5.096, 1.75, 0.263], [10.317, 10.162, 6.868], [8.392, 1.881, 6.331], [2.423, 7.731, 3.816], [2.476, 10.478, 5.156], [5.358, 0.066, 2.251], [2.152, 3.502, 6.213]]}}, "run_times": ["melt and quench on the learned potential PET-MAD-S 1.6 (with VASP's single points, to correct its pressure), 6 runs (100 to 103 atoms): 9,512 to 12,890 s each on 4 vCPUs (AMD EPYC).", "r²SCAN+rVV10 relaxation in VASP, 6 runs (100 to 103 atoms): 1,650 to 9,046 s each on 16 vCPUs (AMD EPYC, Intel Xeon).", "r²SCAN response to a field in VASP, 4 runs (100 to 103 atoms): 1,679 to 4,085 s each on 16 vCPUs (AMD EPYC, Intel Xeon).", "r²SCAN+rVV10 force constants in VASP, 4 runs (100 to 103 atoms): 1,022 to 2,123 s each on 16 vCPUs (AMD EPYC).", "r²SCAN+rVV10 elastic constants in VASP, 6 runs (100 to 103 atoms): 1,650 to 4,106 s each on 16 vCPUs (AMD EPYC, Intel Xeon).", "HSE06 levels in VASP, 4 runs (100 to 103 atoms): 619 to 1,090 s each on 16 vCPUs (AMD EPYC, Intel Xeon).", "r²SCAN optical spectrum in VASP, 4 runs (100 to 103 atoms): 948 to 1,807 s each on 16 vCPUs (AMD EPYC, Intel Xeon)."]}